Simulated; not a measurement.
{"property": "capture of carriers at a defect's level", "host": "wurtzite AlN", "formula": "AlN", "space_group": "P6_3mc", "defect": "C on a site of N next to Ca on a site of Al", "symbol": "C_N–Ca_Al", "level": "(-1/-2)", "series": ["Capture at the levels of C_N–Ca_Al in wurtzite AlN", "Capture at the (-1/-2) level of C_N in wurtzite AlN, alone and with a neighbouring defect", "Capture at the (-1/-2) level of Ca_Al in wurtzite AlN, alone and with a neighbouring defect"], "method": "Every value is calculated by DFT, and not measured, in our plane-wave PAW DFT code. Each is under its method's name: the screened hybrid HSE06; DD-r²SCAN, which is r²SCAN with a share of 1/ε∞ = 0.236 of unscreened exact exchange; the middle-range hybrid HISS; or plain r²SCAN, whose gap is too narrow. The cell has 160 sites, on r²SCAN's lattice, with one mean-value k-point and smooth cutoffs centred on 480 eV (HSE06 and HISS) and 510 eV (DD-r²SCAN and r²SCAN). Each charge's start came from a search of many sites, shapes and spins in r²SCAN and HSE06, on an earlier build. HSE06 relaxed those starts. To find two states that a downhill path joins, one charge's structure is then given the other charge and relaxed. Each method relaxed both states at those spins, and followed each along the line through the minima, with closed shells kept unpolarised. Lower electronic states were searched for at both minima's structures, and not at the other points. The points take a looser SCF tolerance than the default, which moved a test's energy by under 0.2 meV. Where the carrier leaves its orbital on the defect, the difference of the two curves is extended as a straight line. Levels have Kumagai and Oba's correction (Phys. Rev. B 89, 195205), and count from that method's own band edges. The ions beyond the cell are added, as a second vibration that a point charge displaces, to the relaxation energies, Huang–Rhys factors, light, barriers and cross-sections. Cross-sections follow Alkauskas, Yan and Van de Walle (Phys. Rev. B 90, 075202), on each method's anharmonic curves. All take HSE06's electron–phonon coupling with the bands within 26 meV of the edge, uncorrected for the cell's charge, and a point charge's Sommerfeld factor at HSE06's harmonic mean mass. That analysis is by our own code. There is no spin–orbit coupling, dispersion term, vibrational entropy or narrowing of the gap by vibrations.", "lab_check": {"result": "This kind missed most of the marks that were set before it was compared with measurements. Only its levels passed. The figures are HSE06's, mostly for Si, Ge and GaN, and no gate oxide or silicon nitride was checked.", "levels": "Passed in HSE06 and DD-r²SCAN, and missed in the other two. 55 of 57 were found, and missed by 0.13 eV on average (10% of the gap), and by up to 0.67. DD-r²SCAN's missed by 0.13, HISS's by 0.18 and r²SCAN's by 0.28. Differences within a host missed by 0.14 eV, which is 90% of their mean size, though those over 0.2 eV had the right sign in 93% of pairs. The only three in oxides (Ga₂O₃ and ZnO) were all about 0.4 eV too shallow (34 to 71% of their depth). HSE06's gaps of GaN and AlN are 8% too narrow, and the other hybrids' 5 to 16% too wide. Oxides' gaps may be further off.", "relaxation_energies": "Missed. 20 were too large by 0.17 eV on average (53% of the measured mean), as an offset and not a factor, and the other hybrids' were larger still. In GaN about 0.07 eV of that comes from how the measured ones are defined. Changes within a host were good to 28%, and those over 0.1 eV had the right sign in 96% of pairs. Ten phonon energies were 37% too low, largely as they leave out the ions beyond the cell.", "light": "Missed. All 16 energies were too low, by 0.45 eV on average (17%; DD-r²SCAN's missed by 12% and HISS's by 11%) and by up to 1.3 in ZnO, though changes over 0.2 eV within a host all had the right sign. Ten widths in GaN were within 11% on average, but their order was unreliable.", "cross_sections": "Missed badly. 30 of 44 got a value. The 16 that release under three times their relaxation energy were off by a median factor of 10, and by up to 10⁵. The other 14 were off by a median factor of about 6,000, and by up to 10¹⁰ or more, nearly all too low, as were all 7 at attractive centres.", "barriers": "Missed. The cross-sections' own had a value for only 11, which missed by 0.02 eV on average, or as much as their size. Of the 16 classical barriers on the curves, 8 were under 0.1 eV, and the rest were 0.12 to 2.3 eV. So a high barrier or a small cross-section here doesn't show that the real capture is slow."}, "known_error": "A random sample, of 69 levels of 25 defects, was repeated in HSE06 in a cell about twice as large, at one k-point. In gaps over 2 eV the levels moved by 0.3% of the gap on average, the relaxation energies by 1.5% of their mean and the barriers by 5% of theirs. In narrower gaps those were 1.3%, 7% and 27%, the last mostly in a few cases. Cross-sections typically moved under twofold, but at worst by over 10⁵ (in Ge). By the later, fuller set of those repeats, about one in nine distances between the minima, and one in seven Huang–Rhys factors, moved by 10% or more. Searching 26 crossings in all coordinates changed their barriers by about 20% of their mean, and lowered 5 by over 0.1 eV. In a small cell, VASP's HSE06 repeated 172 sums of the two relaxation energies to 0.3% of their mean in the wider gaps, and to 0.5% in the narrower. In one more it ended in another electronic state, and was 55% higher. A barrier that rests on an extended curve is rough. Searching 61 defects again, with three times the random moves, found a lower state at 7 of their 183 stable charges (4%).", "definitions": "Q is the mass-weighted distance along the straight line from the higher charge's minimum (x = 0) to the lower's (x = 1). A charge's relaxation energy is its energy at the other's structure above its own minimum. Its phonon energy is from the cell's curvature along Q about that minimum, and its Huang–Rhys factor counts the phonons in its relaxation. A barrier on the curves is the least classical energy at which the two states meet, with the carrier at its band's edge. Tunnelling or a crossing off the line can make a real activation energy far lower, and a repulsive centre's field adds to it. Marcus's is (released − λ)²/4λ, for the mean relaxation energy λ, where the two are within twofold. A capture is inverted if it releases more than the final charge's relaxation energy. Light's energies are vertical ones, between the level and that band's edge. They're given where they lie in the gap and both charges keep the carrier on the defect, and don't show that it glows. A width is at half height, for a Gaussian. It takes one vibration along the line for all those in the cell, and so is narrower than they would give wherever soft and stiff ones both take part. A cross-section is for direct capture by many phonons alone, into one final structure, and is the coefficient over √(3kT/m), with the density-of-states mass. It leaves out capture through excited or hydrogen-like states, other vibrations, Auger capture and light, so a real one can be far larger. The carrier is taken to be in its band, though many oxides trap holes by themselves. A host's atom between the sites, with an empty site beside it, has sometimes just swung aside by about 1 Å, with its bonds whole. A small v is a vacancy.", "notes_with_values_in_HSE06_unless_they_name_another_method": ["Some of these results are doubtful; see the notes after them."], "band_gap_eV": {"HSE06": 5.59, "DD-r²SCAN": 6.65, "HISS": 6.62, "r²SCAN": 4.91}, "level_above_valence_band_eV": {"HSE06": 3.27, "DD-r²SCAN": 3.88, "HISS": 3.84, "r²SCAN": 2.78}, "distance_between_the_minima_u½Å": {"HSE06": 1.9, "DD-r²SCAN": 1.97, "HISS": 2.02, "r²SCAN": 1.87}, "longest_move_of_an_atom_Å": {"HSE06": 0.31, "DD-r²SCAN": 0.33, "HISS": 0.34, "r²SCAN": 0.31}, "part_of_each_relaxation_energy_from_ions_beyond_the_cell_eV": 0.2, "states": [{"charge": -1, "net_spin_μB": 1, "structure_in_HSE06": "One C lies 0.35 Å from a 4-fold site of N, with 3 Al at 1.92 Å and 1 Ca at 2.25 Å. One Ca lies on a 4-fold site of Al, with 3 N at 2.19 to 2.20 Å and 1 C at 2.25 Å. Those two atoms are 2.25 Å apart.", "relaxation_energy_eV": {"HSE06": 1.03, "DD-r²SCAN": 1.11, "HISS": 1.18, "r²SCAN": 0.98}, "phonon_energy_meV": {"HSE06": 47, "DD-r²SCAN": 48, "HISS": 49, "r²SCAN": 47}, "Huang_Rhys_factor": {"HSE06": 20.0, "DD-r²SCAN": 21.0, "HISS": 22.0, "r²SCAN": 19.0}}, {"charge": -2, "net_spin_μB": 0, "structure_in_HSE06": "One Ca lies on a 4-fold site of Al, with 3 N at 2.21 Å and 1 C at 2.31 Å. Those two atoms are 2.31 Å apart.", "relaxation_energy_eV": {"HSE06": 0.88, "DD-r²SCAN": 0.92, "HISS": 0.94, "r²SCAN": 0.86}, "phonon_energy_meV": {"HSE06": 44, "DD-r²SCAN": 44, "HISS": 43, "r²SCAN": 44}, "Huang_Rhys_factor": {"HSE06": 17.0, "DD-r²SCAN": 18.0, "HISS": 19.0, "r²SCAN": 17.0}}], "electron_capture": {"reaction": "C_N–Ca_Al(-1) + e⁻ → C_N–Ca_Al(-2)", "centre": "repulsive", "energy_released_eV": {"HSE06": 2.33, "DD-r²SCAN": 2.77, "HISS": 2.78, "r²SCAN": 2.12}, "Marcus's_barrier_eV": {"HSE06": 0.49, "DD-r²SCAN": 0.76, "HISS": 0.7, "r²SCAN": 0.39}, "emitted_light_eV": {"HSE06": 1.45, "DD-r²SCAN": 1.85, "HISS": 1.84, "r²SCAN": 1.26}, "its_width_at_0_K_eV": {"HSE06": 0.49, "DD-r²SCAN": 0.5, "HISS": 0.5, "r²SCAN": 0.49}, "absorbed_light_that_frees_the_carrier_eV": {"HSE06": 3.36, "DD-r²SCAN": 3.88, "HISS": 3.96, "r²SCAN": 3.11}, "direct_multiphonon_cross_section_at_300_K_cm²": {"HSE06": 1.6e-23, "DD-r²SCAN": "under 1e-24", "HISS": "under 1e-24", "r²SCAN": 2.4e-22}, "in_HSE06": {"coupling_eV_per_u½Å": 0.016, "coupling_taken_at": "C_N–Ca_Al(-2)", "Sommerfeld_factor_at_300_K": 0.0077, "coefficient_at_300_K_cm³_per_s": 3.4e-16, "cross_section_cm²": {"150 K": 1.7e-24, "450 K": 8.9e-23}, "its_activation_energy_near_300_K_eV": 0.1}}, "hole_capture": {"reaction": "C_N–Ca_Al(-2) + h⁺ → C_N–Ca_Al(-1)", "centre": "attractive", "energy_released_eV": {"HSE06": 3.27, "DD-r²SCAN": 3.88, "HISS": 3.84, "r²SCAN": 2.78}, "barrier_rests_on_an_extended_curve_in": "HSE06, DD-r²SCAN, HISS and r²SCAN", "barrier_on_the_curves_eV": {"DD-r²SCAN": "over 2.5"}, "Marcus's_barrier_eV": {"HSE06": 1.4, "DD-r²SCAN": 2.01, "HISS": 1.82, "r²SCAN": 0.94}, "emitted_light_eV": {"HSE06": 2.24, "DD-r²SCAN": 2.76, "HISS": 2.66, "r²SCAN": 1.8}, "its_width_at_0_K_eV": {"HSE06": 0.56, "DD-r²SCAN": 0.58, "HISS": 0.6, "r²SCAN": 0.55}, "absorbed_light_that_frees_the_carrier_eV": {"HSE06": 4.14, "DD-r²SCAN": 4.8, "HISS": 4.78, "r²SCAN": 3.64}, "doubts_on_the_cross_section": "In HSE06 the capture releases over three times its relaxation energy, where one vibration gives far too little, and other routes usually take over. An attractive centre often captures much faster through its hydrogen-like states.", "direct_multiphonon_cross_section_at_300_K_cm²": {"HSE06": 2.2e-23, "DD-r²SCAN": "under 1e-24", "HISS": "under 1e-24", "r²SCAN": 1.2e-20}, "in_HSE06": {"coupling_eV_per_u½Å": 0.025, "coupling_taken_at": "C_N–Ca_Al(-1)", "Sommerfeld_factor_at_300_K": 32.0, "coefficient_at_300_K_cm³_per_s": 2.1e-16, "cross_section_cm²": {"150 K": 8.4e-24, "450 K": 1.1e-22}, "its_activation_energy_near_300_K_eV": 0.08}}, "agreement_between_methods": {"the_level_lies": {"in the gap's upper half": "HSE06, DD-r²SCAN, HISS and r²SCAN"}, "the_lower_barrier_on_the_curves_is": {"the electron's": "HSE06, DD-r²SCAN, HISS and r²SCAN"}, "the_electron's_capture_is": {"inverted": "HSE06, DD-r²SCAN, HISS and r²SCAN"}, "the_hole's_capture_is": {"inverted": "HSE06, DD-r²SCAN, HISS and r²SCAN"}, "range_of_λ_among_the_hybrids_as_percent_of_its_mean": 11}, "atoms_in_HSE06": {"orbital_that_takes_the_carrier": "By Löwdin's projections at x = 0.5 and one k-point, which can make like atoms differ, it has 63% on C1 (mostly p) and 6% on Ca1 (mostly d), and 2% on the half of the atoms that is furthest from the defect.", "bonds_and_near_distances_that_change_most_Å_from_-1_to_-2": ["Al4–C1 2.669 → 2.250", "Al4–N8 1.933 → 2.194", "C1–Ca1 2.247 → 2.309", "N7–Ca1 3.019 → 3.074", "Al3–C1 1.919 → 1.874", "Al2–C1 1.917 → 1.873"], "columns": "atom | place at x = 0, in Å from the defect's middle | move to x = 1, in Å | moments at x = 0 and 1, in μB | Bader charges likewise", "nearest_atoms": ["C1 | 0.00 0.00 1.12 | 0.00 0.00 0.11 | 0.56 0.00 | -2.35 -3.00", "Ca1 | 0.00 0.00 -1.12 | 0.00 0.00 0.05 | 0.11 0.00 | 1.41 1.41", "Al1 | 1.64 0.95 1.41 | -0.03 -0.02 0.02 | 0.04 0.00 | 2.45 2.45", "Al2 | -1.64 0.95 1.41 | 0.03 -0.02 0.02 | 0.04 0.00 | 2.45 2.45", "Al3 | 0.00 -1.90 1.41 | 0.00 0.03 0.02 | 0.04 0.00 | 2.45 2.45", "N1 | -1.80 1.05 -1.80 | 0.00 0.00 0.00 | 0.00 0.00 | -2.40 -2.40", "N2 | 1.80 1.05 -1.80 | 0.00 0.00 0.00 | 0.00 0.00 | -2.40 -2.40", "N3 | 0.00 -2.09 -1.80 | 0.00 0.00 0.00 | 0.00 0.00 | -2.40 -2.40", "Al4 | 0.00 0.00 3.79 | 0.00 0.00 -0.31 | 0.03 0.00 | 2.48 2.48", "N4 | 1.59 0.93 3.31 | 0.06 0.04 0.02 | 0.04 0.00 | -2.47 -2.50", "N5 | -1.59 0.93 3.31 | -0.06 0.04 0.02 | 0.04 0.00 | -2.47 -2.50", "N6 | 0.00 -1.84 3.32 | 0.00 -0.07 0.02 | 0.04 0.00 | -2.47 -2.50", "N7 | 0.00 0.00 -4.14 | 0.00 0.00 -0.01 | 0.00 0.00 | -2.48 -2.48", "N8 | 0.00 0.00 5.73 | 0.00 0.00 -0.05 | 0.00 0.00 | -2.48 -2.46"]}, "curves_in_HSE06": {"columns": "x | Q in u½Å | the cell's energy in eV above its own minimum, of C_N–Ca_Al(-1) | of C_N–Ca_Al(-2). Brackets mark a point that the curve leaves out, as one charge's electrons are changing their state there or before it, and a dash one that wasn't obtained.", "points": ["-1.41 | -2.67 | 2.647 | 4.704", "-1.09 | -2.06 | 1.438 | 3.256", "-0.75 | -1.43 | 0.633 | 2.161", "-0.40 | -0.76 | 0.162 | 1.325", "0.00 | 0.00 | 0.000 | 0.678", "0.25 | 0.47 | 0.056 | 0.390", "0.50 | 0.95 | 0.217 | 0.180", "0.75 | 1.42 | 0.475 | 0.048", "1.00 | 1.90 | 0.831 | 0.000", "1.43 | 2.73 | 1.705 | 0.179", "1.78 | 3.37 | 2.673 | 0.652", "2.08 | 3.95 | (3.673) | 1.460", "2.36 | 4.48 | – | 2.673"]}, "host_crystal": {"primitive_cell_Å": ["3.1071 0.0000 0.0000", "-1.5536 2.6908 0.0000", "0.0000 0.0000 4.9789"], "supercell_matrix": [[-4, 0, 0], [1, -2, 2], [2, 5, 0]], "nearest_image_Å": 12.4, "means_over_directions_in_r²SCAN": {"optical_permittivity": 4.24, "static_permittivity": 8.23, "mean_longitudinal_optical_phonon_meV": 113}, "masses_of_one_band_and_valley_in_HSE06": {"electron": {"density_of_states": 0.3, "harmonic_mean": 0.3}, "hole": {"density_of_states": 1.6, "harmonic_mean": 0.64}}}, "notes_on_the_results": {"notes_with_values_in_HSE06_unless_they_name_another_method": ["In the search for starts this pair at -2 lay above its separated parts at every Fermi level, so there it isn't bound, and would last only while they can't move."]}, "run_times": ["HSE06 relaxation and search for lower electronic states in our DFT code, 3 runs (160 atoms): 18 to 27 s each on one H100.", "HSE06 in our DFT code: both charges' relaxations, the points of both curves, and the searches for lower electronic states (160 atoms): 114 s on one H100.", "HSE06 relaxation of the perfect supercell, and band edges in the primitive cell, in our DFT code (160 atoms): 16 s on one H200.", "HSE06 electron–phonon couplings with the band edges in our DFT code (160 atoms): 85 s on one H100.", "DD-r²SCAN in our DFT code: both charges' relaxations, the points of both curves, and the searches for lower electronic states (160 atoms): 144 s on one H100.", "DD-r²SCAN relaxation of the perfect supercell, and band edges in the primitive cell, in our DFT code (160 atoms): 17 s on one H200.", "HISS in our DFT code: both charges' relaxations, the points of both curves, and the searches for lower electronic states (160 atoms): 178 s on one H100.", "HISS relaxation of the perfect supercell, and band edges in the primitive cell, in our DFT code (160 atoms): 34 s on one H200.", "r²SCAN in our DFT code: both charges' relaxations, the points of both curves, and the searches for lower electronic states (160 atoms): 381 s on 32 vCPUs (Intel Xeon 6975P-C).", "r²SCAN relaxation of the perfect supercell, and band edges in the primitive cell, in our DFT code (160 atoms): 12 s on one H200."]}